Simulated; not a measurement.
{"reaction": "GeCl3(NHtBu) → GeCl3 + NHtBu", "what": "Loss of NHtBu from (tert-butylamino)trichlorogermane as a radical, in the gas", "ligands": {"NHtBu": "tert-butylamido"}, "about": "Each species is calculated as one uncharged molecule in vacuum, in its lowest form found, whatever its form in a real solid, liquid or vapour. Molecules are chosen to fill series, and some have never been made.", "series": ["Loss of NHtBu from MCl3(NHtBu) as a radical, in the gas", "Loss of X from GeCl3X as a radical, in the gas", "Loss of NHtBu from Ge(NHtBu)Z3 as a radical, in the gas"], "method": {"program": "The DFT code, in Gaussian basis sets, with all electrons and scalar relativity (X2C).", "structures": "Shapes, conformers and spins were searched with the learned potential OrbMol-v2. The lowest few of each spin were then relaxed in PBE0-D3(BJ), which also gave the harmonic vibrations. That used x2c-TZVPPall on C and H, and the energies' basis on other atoms.", "energies": "Single points on those structures, each with a search for lower electronic states, in x2c-TZVPPall (quadruple zeta from K on) with added diffuse functions, and with no counterpoise correction. Open shells are unrestricted, and so is a singlet where that lowers it. Each species has the spin that is lowest in ωB97M-V, which is the main method. ωB97M(2) is a double hybrid.", "CCSD(T)": "On restricted Hartree–Fock orbitals, in x2c-TZVPPall, plus MP2's change on going to x2c-QZVPPall with added diffuse functions. Hf to Hg instead have cc-pwCVTZ-PP and cc-pwCVQZ-PP, with core potentials. The valence is correlated, with any shells just under it, and the rest is frozen. It isn't extrapolated to a complete basis.", "thermal_terms": "An ideal gas at 1 bar, of rigid rotors with PBE0-D3(BJ)'s unscaled harmonic vibrations. The entropy of modes under about 100 cm⁻¹ is damped by Grimme's formula. Only one conformer counts, so entropies and free energies of floppy molecules are rough. All the methods share these terms, and the spin–orbit shift.", "charges_and_bond_orders": "Intrinsic charges and spin populations come from the DFT code's own form of intrinsic atomic orbitals, and bond orders are Wiberg–Mayer indices in similar orbitals.", "spin_orbit_coupling": "Only degenerate radicals' first-order lowering is counted, from their PBE0 orbitals, or for a free atom from the DFT code's built-in PBE atom."}, "check_against_measurements": "This reaction counts as unchecked, as the check had too few cases like it. On 36 measured main-group bond enthalpies (nearly all to H, halogens or alkyls, and none of them to Ga or In), ωB97M-V is off by a mean of 10 kJ/mol (3.1%), and passes the marks that were set beforehand.", "check_of_the_search": "Of 139 random reactions that were searched again, with 2.5 times the effort and other random starts, 0 of 263 species and 2 of 32 saddles came out over 4 kJ/mol lower. The largest fall in a barrier was 41 kJ/mol (13%). The reaction enthalpies moved by a mean of 0.1 kJ/mol (0.04%). That leaves out 1 whose repeat hadn't ended.", "products_less_reactants": {"enthalpy_at_298_K_kJ_per_mol": {"ωB97M-V": 328.3, "PBE0-D3(BJ)": 315.0, "r²SCAN-D4": 299.5, "ωB97M(2)": 342.6, "CCSD(T)": 341.9}, "agreement": "The 5 values agree on its sign. They span 43 kJ/mol, or 13% of ωB97M-V's.", "its_parts_kJ_per_mol": {"ωB97M-V electronic energy": 340.4, "spin–orbit shift": 0.0, "PBE0-D3(BJ) zero-point energy": -13.8, "heating to 298 K": 1.6}, "PBE0-D3(BJ)_entropy_at_298_K_J_per_mol_K": 195, "ωB97M-V_Gibbs_energy_at_1_bar_kJ_per_mol": {"298 K": 270, "500 K": 229, "700 K": 187}, "D3(BJ)_dispersion's_part_of_PBE0's_value_kJ_per_mol": 19.4}, "the_broken_bond_in_PBE0-D3(BJ)": {"ligand": "NHtBu", "distances_Å": {"Ge–N": 1.79}, "bond_order": 0.93, "relaxed_force_constant_N_per_m": 357, "ligand's_intrinsic_charge_e": -0.22, "ligand's_Bader_charge_e": -0.43, "electronic_energy_to_part_the_unrelaxed_fragments_kJ_per_mol": 334, "their_relaxation_afterwards_kJ_per_mol": {"the rest": -2, "the ligand": -6}}, "ceilings_on_the_rate": {"method": "A rough ceiling, as no path was searched: the equilibrium constant, times the rate at which the two products would rejoin if every collision of hard spheres 5 Å across did so, and at most kT/h. A barrier to rejoining, a change of spin or the need to line up makes the real rate lower, perhaps by powers of ten. It's the forward rate alone, in the high-pressure limit, so a small molecule at a reactor's pressure can be far slower, and a surface far faster. The rates aren't checked against measurements, and an error of 10 kJ/mol changes one 8-fold at 300 °C. The methods share their entropies, whose error can be tenfold too, and isn't in the spread.", "200 °C": {"log10_of_the_rate_per_s": {"ωB97M-V": -16.1, "PBE0-D3(BJ)": -14.7, "r²SCAN-D4": -12.9, "ωB97M(2)": -17.7, "CCSD(T)": -17.6}, "spread_across_methods_in_powers_of_ten": 4.8, "in_ωB97M-V": {"set_by": "the products' parting", "ΔH_kJ_per_mol": 327, "log10_of_the_prefactor_of_exp(−ΔH/RT)_per_s": 20.0}}, "300 °C": {"log10_of_the_rate_per_s": {"ωB97M-V": -9.8, "PBE0-D3(BJ)": -8.6, "r²SCAN-D4": -7.2, "ωB97M(2)": -11.1, "CCSD(T)": -11.0}, "spread_across_methods_in_powers_of_ten": 3.9, "in_ωB97M-V": {"set_by": "the products' parting", "ΔH_kJ_per_mol": 326, "log10_of_the_prefactor_of_exp(−ΔH/RT)_per_s": 19.9}}, "400 °C": {"log10_of_the_rate_per_s": {"ωB97M-V": -5.3, "PBE0-D3(BJ)": -4.3, "r²SCAN-D4": -3.1, "ωB97M(2)": -6.4, "CCSD(T)": -6.4}, "spread_across_methods_in_powers_of_ten": 3.3, "in_ωB97M-V": {"set_by": "the products' parting", "ΔH_kJ_per_mol": 325, "log10_of_the_prefactor_of_exp(−ΔH/RT)_per_s": 19.9}}}, "species": [{"species": "GeCl3(NHtBu)", "name": "(tert-butylamino)trichlorogermane", "formula": "C4H10Cl3GeN", "spin": "singlet", "starts_relaxed": {"by the learned potential": 24, "by DFT, until clearly higher": 1}, "in_PBE0-D3(BJ)": {"bonds_to_the_centre": [{"ligand": "Cl", "count": 1, "distances_Å": {"Ge–Cl": 2.143}, "bond_order": 0.83, "relaxed_force_constant_N_per_m": 238, "ligand's_intrinsic_charge_e": -0.31}, {"ligand": "Cl", "count": 2, "distances_Å": {"Ge–Cl": 2.128}, "bond_order": 0.88, "relaxed_force_constant_N_per_m": 260, "ligand's_intrinsic_charge_e": -0.29}, {"ligand": "NHtBu", "count": 1, "distances_Å": {"Ge–N": 1.79}, "bond_order": 0.93, "relaxed_force_constant_N_per_m": 357, "ligand's_intrinsic_charge_e": -0.22}], "angles_degrees": {"Cl–Ge–Cl": [105, 108], "Cl–Ge–N": [106, 112, 117]}, "centre's_charge_e": {"intrinsic": 1.11, "Bader": 2.04}, "dipole_moment_D": 3.14, "highest_filled_level_eV": -7.64, "orbital_gap_eV": 6.15, "zero_point_energy_kJ_per_mol": 375.4, "entropy_at_298_K_J_per_mol_K": 472, "strongest_harmonic_infrared_bands_[cm⁻¹,km/mol]": [[437, 158], [512, 51], [1001, 44], [1257, 118], [3045, 44]], "atoms_Å": "Ge 0.000 0.000 0.000; Cl -0.989 -0.101 1.898; Cl -0.638 1.778 -0.981; Cl -0.722 -1.671 -1.100; C 4.050 -0.708 0.206; C 2.685 -0.707 0.885; C 2.161 -2.131 0.986; C 2.797 -0.087 2.275; N 1.788 0.079 0.024; H 3.983 -1.154 -0.787; H 4.431 0.311 0.100; H 4.771 -1.274 0.799; H 2.848 -2.736 1.579; H 1.187 -2.166 1.482; H 2.063 -2.583 -0.001; H 1.828 -0.075 2.776; H 3.161 0.941 2.210; H 3.496 -0.652 2.895; H 2.100 1.033 -0.100"}}, {"species": "GeCl3", "name": "germanium trichloride", "formula": "Cl3Ge", "spin": "doublet", "⟨S²⟩_in_ωB97M-V": 0.754, "starts_relaxed": {"by the learned potential": 16, "by DFT, until clearly higher": 3}, "in_PBE0-D3(BJ)": {"bonds_to_the_centre": [{"ligand": "Cl", "count": 3, "distances_Å": {"Ge–Cl": 2.149}, "bond_order": 0.96, "relaxed_force_constant_N_per_m": 230, "ligand's_intrinsic_charge_e": -0.26}], "angles_degrees": {"Cl–Ge–Cl": [109]}, "centre's_charge_e": {"intrinsic": 0.78, "Bader": 1.49}, "centre's_intrinsic_spin_population": 0.59, "dipole_moment_D": 1.15, "highest_filled_level_eV": -7.64, "orbital_gap_eV": 2.95, "zero_point_energy_kJ_per_mol": 9.8, "entropy_at_298_K_J_per_mol_K": 336, "strongest_harmonic_infrared_bands_[cm⁻¹,km/mol]": [[128, 3], [162, 4], [379, 9], [418, 183]], "atoms_Å": "Ge 0.000 0.000 0.000; Cl 1.586 -1.138 -0.899; Cl 0.638 2.044 0.179; Cl -0.378 -0.783 1.965"}}, {"species": "NHtBu", "name": "tert-butylaminyl radical", "formula": "C4H10N", "smiles": "CC(C)(C)[NH]", "spin": "doublet", "⟨S²⟩_in_ωB97M-V": 0.754}], "run_times": ["search over shapes, conformers and spins, with the learned potential OrbMol-v2, 3 runs (4 to 19 atoms): 15 to 144 s each on 4 vCPUs (AMD EPYC).", "PBE0-D3(BJ) relaxations and vibrations, in the DFT code (19 atoms): 330 s on 8 vCPUs (AMD EPYC).", "single points in four functionals, with PBE0's charges and bond orders, in the DFT code (19 atoms): 190 s on 8 vCPUs (AMD EPYC).", "PBE0-D3(BJ) relaxations and vibrations, in the DFT code, 2 runs (4 to 15 atoms): 48 to 241 s each on 4 vCPUs (AMD EPYC).", "single points in four functionals, with PBE0's charges and bond orders, in the DFT code, 2 runs (4 to 15 atoms): 41 to 65 s each on 4 vCPUs (AMD EPYC).", "CCSD(T) in a triple-zeta basis, and MP2 in a quadruple-zeta one, in the DFT code (19 atoms): 446 s on 32 vCPUs (AMD EPYC).", "CCSD(T) in a triple-zeta basis, and MP2 in a quadruple-zeta one, in the DFT code (4 atoms): 48 s on 8 vCPUs (AMD EPYC).", "CCSD(T) in a triple-zeta basis, and MP2 in a quadruple-zeta one, in the DFT code (15 atoms): 133 s on 16 vCPUs (AMD EPYC).", "PBE0-D3(BJ) single points of the two unrelaxed fragments, in the DFT code (4 atoms): 9 s on 8 vCPUs (AMD EPYC)."]}